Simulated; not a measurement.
{"formula": "Co4Ni15Cu", "space_group": "P4/mmm", "property": "magnetic ground state among collinear orders", "method": {"name": "r²SCAN", "program": "dft", "known_error": "On metals of V to Ni other than oxides and halides in our tests, it told rightly whether a magnet has a net moment or is an antiferromagnet in 82 of 96, made strong magnets' net moments 14% too large on average, and gave moments to 13 of 22 that have no magnetic order. Its competing phases and elements may have used any of our builds. Put on one zero, their energies agreed within 0.13 meV per atom in nine of ten, but about one magnetic run in fifty ended in another state."}, "notes": ["The moments are spins alone, and a site's is that within a sphere whose radius is about 0.4 of its atom's shortest bond.", "A label such as Co1 counts that element's sites, in the structure's order.", "Moments that are too large can reverse the polarisation's sign, as they do in iron.", "r²SCAN puts the magnetic metals Cr, Fe and Co too low in energy beside many of their compounds, so one that has been made can seem unstable, most of all where that element is among its competing phases.", "In our tests r²SCAN made most magnetic metals' net moments too large, a few by over half. A weak moment can be several times too large, and even a large one may not be real."], "caution": "Some of these results are doubtful; see the notes after them.", "values": {"magnetic_order": "ferromagnetic", "kind_of_order_is_decided_in_this_method": true, "net_moment_μB_per_formula_unit": 18.27, "magnetisation_T": 1.0, "site_moments_μB": {"Co1": 2.01, "Co2": 2.08, "Ni1": 0.67, "Ni2": 0.78, "Ni3": 0.82, "Ni4": 0.8, "Ni5": 0.73, "Ni6": 0.8}, "spin_polarisation_at_fermi_level_percent": -70, "list_of_orders": [{"order": "parallel spins", "energy_meV_per_magnetic_atom": 0}, {"order": "spins opposed in none of the Co1–Ni5 pairs at 2.44 Å, none of the Co2–Ni4 pairs at 2.46 Å, none of the Ni4–Ni6 pairs at 2.46 Å, none of the Co2–Ni2 pairs at 2.46 Å and all of the Ni5–Ni5 pairs at 3.55 Å", "energy_meV_per_magnetic_atom": 10.7}, {"order": "spins opposed in none of the Co1–Ni5 pairs at 2.44 Å, none of the Co2–Ni4 pairs at 2.46 Å, none of the Ni4–Ni6 pairs at 2.46 Å, half of the Co2–Ni2 pairs at 2.46 Å and all of the Ni5–Ni5 pairs at 3.55 Å", "energy_meV_per_magnetic_atom": 30}, {"order": "spins opposed in all of the Co1–Ni5 pairs at 2.44 Å, none of the Co2–Ni4 pairs at 2.46 Å, none of the Ni4–Ni6 pairs at 2.46 Å, none of the Co2–Ni2 pairs at 2.46 Å and none of the Ni5–Ni5 pairs at 3.55 Å (0.3 to 0.8 μB on Ni)", "energy_meV_per_magnetic_atom": 66}]}, "structure": {"cell": {"a": 3.483, "c": 17.532}, "sites": [["Co", "2g", 0, 0, 0.1986], ["Co", "2g", 0, 0, 0.4006], ["Ni", "1c", 0.5, 0.5, 0], ["Ni", "2e", 0, 0.5, 0.5], ["Ni", "2h", 0.5, 0.5, 0.2007], ["Ni", "2h", 0.5, 0.5, 0.3995], ["Ni", "4i", 0, 0.5, 0.1012], ["Ni", "4i", 0, 0.5, 0.3002], ["Cu", "1a", 0, 0, 0]], "relaxed_in": "r²SCAN", "starting_structure": "a calculated one from the Alexandria database"}, "ground_state": {"method": "r²SCAN", "program": "dft", "energy_above_hull_meV_per_atom": 27}, "notes_on_the_results": {"notes": ["By their coarse meshes of k-points, the list's energies can be several meV off.", "The polarisation is averaged over about 0.1 eV, and is negative since it favours the minority spin.", "This is the lowest state found from 50 collinear starts. The list's distances and energies, per Co or Ni atom, are from rougher runs with fewer k-points, on the structure relaxed from parallel spins. With the two compared states relaxed and with the full k-points, the best other state lies 9.0 meV per Co or Ni atom higher. The list leaves out further states, from +38 up."]}}